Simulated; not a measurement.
{"film": "amorphous In–Zn oxide (In:Zn = 5:1)", "defect": "one added H", "method": "Plane-wave PAW DFT in VASP 6.6.1, with the potentials In_d, Ga_d_GW, Zn, O and H, at 450 eV, in a periodic amorphous cell of about 72 metal atoms, made self-consistent at the one k-point (¼, ¼, ¼). Each run begins with a rough one in PBEsol, which in a charged cell gives a BRMIX warning, as it starts from neutral atoms. Every run is a single point at a structure that r²SCAN relaxed in our DFT code, in a cell that a learned potential had quenched. A defect's structure is a minimum from a search about one site. It needn't be the lowest there, nor its charge the stable one. The cell has one defect for about 100 O, and a uniform background cancels any charge. Its O are matched to the perfect film's by the least movement, which also names any vacant site, and a distance from the defect is from the nearest of that site and its H. r²SCAN and LAK are meta-GGAs, and HSE06 is a screened hybrid. A quadrupole coupling, as NMR sees it, is C_Q = eQV_zz/h, where V_zz is the largest principal value in size of the electric field gradient at the nucleus, with the atoms at rest and no spin. η is that tensor's asymmetry, from 0 to 1, and near 1 the sign of C_Q means little. Q is 2.85783 for ²H, −25.58 for ¹⁷O, 772 for ¹¹⁵In, 107 for ⁷¹Ga and 122 for ⁶⁷Zn, in mb (Pyykkö, Mol. Phys. 116, 1328, 2018), the last good to 8%. The cores are frozen, so their polarisation is left out. The atoms described are any H, any hydroxyl's O, the nearest metal to any H on metal and, where electrons are trapped, the nearby metal or pair of metals whose spheres gain most s electrons in r²SCAN. Beside an H, those must also match the metals that hold the electrons in our DFT code. If that leaves no O or no metal, the most changed one is added, which is that within 4 Å whose 1s level the defect moves most, up or down. In, Ga and Zn count as bonded to O within 2.65, 2.35 and 2.5 Å, and to H within 2.45, 2.2 and 2.25, and H to O within 1.3.", "film's_making": "The film is modelled by 7 cubic, periodic and stoichiometric cells of 174 atoms, with no surface and no hydrogen of their own. A learned potential cooled each from a melt, at 30 K/ps from 1,900 to 700 K, at no pressure. Most compositions were cooled more slowly, but those like this one then tend to crystallise. 1 more of this film's cells was dropped for beginning to crystallise. r²SCAN relaxed the cells to zero pressure, though a cube keeps a shear stress of about 1 GPa, and aged them: it put a vacancy (neutral, and +2) or a proton at each O, or a hydride beside each metal atom, relaxed, undid that and relaxed again, and kept any form that was over 0.04 eV lower with no O–O or metal–metal bond. A wider search can still find lower ones. A sputtered or ALD film isn't made so, and its structure may differ.", "known_errors": "Against PySCF's r²SCAN with all electrons in 11 small molecules, the gradients at In, Ga and Zn were on average 10 to 12% too small with the usual potentials, and 2 to 4% with semicore ones, which free the next s and p shells. With either they were about 4% too small at O, and 3% too large at H. In four cells of amorphous InGaZnO₄, semicore potentials raised In's by 10%, Ga's by 9% and Zn's by 4%. No value here is corrected for that. In five defects' cells with the usual potentials, a cutoff of 600 eV or four k-points moved an element's in r²SCAN by under 1% on average. No larger cell was tried, and no second code has repeated a film.", "lab_check": "Against seven measured couplings of Zn, Ga and O in crystalline oxides and hydroxides, r²SCAN's median miss was 20%, which misses our bar of 15%, LAK's 20% and HSE06's 18%. r²SCAN's were 20 to 26% too small at three Ga, 43% at the one Zn, and up to 17% too large at three O. With semicore potentials, which we tried afterwards, its median miss was 18%. We found none at In or H, or in a film.", "series": "Quadrupole couplings: added H atoms in amorphous In–Zn oxide (In:Zn = 5:1)", "cell": {"name": "cell 2, site 88, from a later search", "atoms_with_no_defect": "In60 Zn12 O102", "side_Å": 13.31, "film's_density_g/cm³": 6.63}, "charge": "−1", "hydrogen_is": "H on metal", "atoms_within_4_Å_of_the_defect_or_described_below,_by_their_numbers_in_this_cell,_xyz_in_Å": "H 174: 0.00 0.00 0.00; Zn 64: -0.71 0.84 -1.35; In 48: 1.28 -1.19 -1.29; In 16: -0.90 -1.86 1.14; O 130: 0.73 -2.59 0.13; O 88: 0.02 -0.30 -2.68; O 162: -2.41 -0.43 1.23; O 102: 2.84 -0.24 -0.40; O 79: -0.17 2.67 -1.18; O 75: -2.63 0.91 -1.05; Zn 61: 2.72 0.37 1.37; O 113: -0.03 -1.08 2.89; In 35: 0.77 2.94 0.68; O 167: -0.98 2.31 1.88; O 131: 1.59 1.72 2.25; In 8: -2.65 1.78 0.84; In 46: -0.34 0.93 3.31; O 134: -2.21 -2.69 -0.48; In 55: -3.63 -1.15 -0.56", "about_this_form": ["This form came from a search for H on metal, which usually isn't the lowest at this charge: in r²SCAN a hydroxyl beside a metal–metal bond is often lower.", "The film doesn't go back once this defect is undone, so its changes include a lasting rearrangement."], "nuclei": [{"nucleus": "²H of atom 174", "is": "an H on metal", "neighbours_(and_how_many_O_each_metal_has)": "Zn at 1.74 Å (3 O), In at 2.17 Å (4 O), In at 2.36 Å (5 O); nearest O at 2.69 and 2.69 Å", "C_Q_MHz": {"r²SCAN": 0.028, "LAK": 0.029, "HSE06": 0.03}, "η": {"r²SCAN": 0.54, "LAK": 0.57, "HSE06": 0.5}}, {"nucleus": "¹⁷O of atom 75", "is": "the most changed O within 4 Å", "neighbours_(and_how_many_O_each_metal_has)": "Zn at 1.95 Å (3 O), In at 2.08 Å (5 O), In at 2.11 Å (6 O), In at 2.34 Å (6 O)", "from_the_defect_Å": 2.98, "in_the_perfect_film": "Zn at 2.05 Å (4 O), In at 2.09 Å (6 O), In at 2.09 Å (6 O), In at 2.19 Å (6 O)", "moved_from_there_Å": 0.15, "in_the_perfect_film_in_r²SCAN": {"C_Q_MHz": -1.62, "η": 0.84}, "C_Q_MHz": {"r²SCAN": 1.67, "LAK": 1.57, "HSE06": 1.72}, "η": {"r²SCAN": 0.75, "LAK": 0.88, "HSE06": 0.78}}, {"nucleus": "⁶⁷Zn of atom 64", "is": "the nearest metal to an H on metal", "neighbours": "O at 1.90, 1.92 and 1.95 Å; H at 1.74 Å; nearest metal In at 2.84 Å", "from_the_defect_Å": 1.74, "in_the_perfect_film": "O at 1.86, 1.99, 1.99 and 2.05 Å; nearest metal Zn at 2.77 Å", "moved_from_there_Å": 0.64, "in_the_perfect_film_in_r²SCAN": {"C_Q_MHz": 28.7, "η": 0.74}, "C_Q_MHz": {"r²SCAN": -19.7, "LAK": -19.6, "HSE06": -20.3}, "η": {"r²SCAN": 0.98, "LAK": 0.97, "HSE06": 0.9}}], "other_atoms_within_4_Å": {"columns": "the atom (and its neighbours), its distance from the defect in Å, C_Q in MHz in the perfect film in r²SCAN, the same here in r²SCAN, LAK and HSE06, and η here in r²SCAN", "rows": ["In 48 (4 O and 1 H, was 5 O) 2.17 268 191 187 201 0.64", "In 16 (5 O and 1 H, was 5 O) 2.36 -216 226 225 236 0.91", "O 130 (In3) 2.69 4.41 5.41 4.91 5.76 0.26", "O 88 (InZn2) 2.69 4.97 3.15 2.75 3.39 0.80", "O 162 (In4) 2.74 -2.41 -2.26 -2.08 -2.39 0.39", "O 102 (InZn2) 2.88 5.03 4.99 4.47 5.24 0.09", "O 79 (In2Zn, was In3Zn) 2.92 -2.30 5.19 4.72 5.48 0.92", "Zn 61 (4 O) 3.07 -23.6 27.7 28.0 28.2 0.51", "O 113 (In3) 3.09 4.20 4.59 4.18 4.91 0.65", "In 35 (5 O, was 4 O) 3.12 134 -55 -54 -59 0.85", "O 167 (In3, was In2Zn) 3.13 2.71 3.65 3.34 3.87 0.42", "O 131 (In3Zn) 3.25 1.98 -1.12 -1.09 -1.23 0.85", "In 8 (5 O, was 6 O) 3.30 -286 -243 -240 -256 0.99", "In 46 (5 O) 3.45 -220 187 187 198 0.38", "O 134 (In4) 3.52 -2.32 -2.34 -2.16 -2.48 0.75", "In 55 (6 O) 3.84 -275 -277 -274 -294 0.48"]}, "run_times": ["r²SCAN ground state, with core levels and field gradients, in VASP, 2 runs (174 to 175 atoms): 378 to 627 s each on 16 vCPUs (AMD EPYC, Intel Xeon).", "LAK ground state, with core levels and field gradients, in VASP (175 atoms): 1,162 s on 16 vCPUs (AMD EPYC).", "HSE06 ground state, with core levels and field gradients, in VASP (175 atoms): 3,674 s on 16 vCPUs (AMD EPYC)."]}